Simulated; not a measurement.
{"material": "amorphous SiO₂/largely crystalline HfO₂ with an oxide layer of 75% Ti and 25% Ta", "family": "dipole layers between amorphous silica and largely crystalline hafnia", "design": {"dopant": "Ti", "codopant": "Ta", "share": 25}, "added_cations_1e14_per_cm2": {"Ta": 1.81, "Ti": 5.44}, "method": "Learned potentials made this structure. NEP89 quenched the two films, and PET-MAD relaxed them, and then, with every mass set to 25 u, melted the middle of the stack at 5000 K, held it at 3200 K for 4.5 ps, cooled it to 1400 K in 9 ps and then to 100 K, and relaxed it. r²SCAN at 500 eV (PAW, Γ point, dipole correction) then relaxed it for up to 12 steps, towards 0.12 eV/Å. Atoms tagged 0 stayed where the potentials put them, and those tagged 2 moved as one body. The undoped stacks' and crystalline oxides' values were calculated beforehand in the DFT code, with the same PAW files. A threshold shift is the vacuum step of a blank, which is the same stack with a layer of HfO₂, less this stack's.", "check_against_measurements": "This method missed its check: for six elements, differences between mean shifts were 0.32 V off, where 0.25 was allowed and predicting no change gives 0.44. That supports a large change's direction, and not its size. The other quantities are unchecked. Measured with Ti alone, in other stacks: about +0.25 V for 1 nm of its oxide (Maeng et al., Applied Physics Letters 96, 082905, 2010).", "limits": "There is no silicon channel, gate metal or fixed charge, and the layer was put at the interface by hand. The potentials have no explicit long-range electrostatics. PET-MAD's energies favour large dipoles more than r²SCAN's do, so it probably exaggerates differences between layers. The slab's free faces can set its gap. The melt's height is fixed by an assumed volume for each oxide, which the added thickness mostly repeats.", "note": "This is one small glass. Its step scatters from glass to glass by 0.6 to 1.2 V, depending on the layer, so only the mean of many is a prediction. A state's shares are as the DFT code divides it among the atoms, and another division would give other shares.", "zero_of_the_shifts": "The blank only adds HfO₂ to HfO₂, which should shift nothing, yet its vacuum step lies 0.26 ± 0.05 V from that of the stack with no layer, for an unknown cause. So the zero of these shifts is unsure by about that much, and those from the blank were mostly more negative than the measured ones.", "threshold_shift_of_all_cells_V": {"mean": -0.002, "standard_error": 0.066, "cells": 128, "mean_from_the_stack_with_no_layer": 0.263}, "r2SCAN": {"vacuum_step_hafnia_less_silica_eV": -1.754, "slab_gap_eV": 3.093, "highest_filled_state_shares": {"O": 0.94, "Si": 0.02, "Hf": 0.02, "Ta": 0.0, "Ti": 0.01}, "lowest_empty_state_shares": {"O": 0.23, "Si": 0.01, "Hf": 0.02, "Ta": 0.04, "Ti": 0.71}, "threshold_shift_V": 0.128, "largest_force_left_eV_per_angstrom": 0.11, "dopants": {"Ta": {"effective_coordination_number": 5.46, "oxygen_bond_angstrom": 1.964, "share_of_its_oxygens_on_Si": 0.09, "share_of_its_oxygens_on_Hf": 0.64}, "Ti": {"effective_coordination_number": 4.31, "oxygen_bond_angstrom": 1.872, "share_of_its_oxygens_on_Si": 0.35, "share_of_its_oxygens_on_Hf": 0.52}}, "Si_O_Si_bridges": 42, "oxygens_on_one_Si": 12, "O_O_bonds": 0}, "structure_from_the_learned_potentials": {"cell_angstrom": [10.5, 10.5, 29.0], "elements": "O Si O O O O O O O O O O O Si Si Si O O Si Si O O O O Si Si O Si Si O Si O Si O O O O Si O Si Si O O O Si O O O O O Si O O O O O O O Si O Si O Si O O Si Si Si Si O O O O Hf O O O Hf O O O Hf O O Hf O O Hf Hf O O Hf O O O O Hf O O O O Hf Hf O Hf O Hf Hf O Hf O O O Hf O O Hf O O Hf O O O Hf Hf O Hf O O O O Hf Hf O O Hf O O O O O Hf O O Ta O O O O Ti Ta O Ti O O O O Ti O O O O O Ti Ti O O Ti O", "tags": "1001100011101111001100100000111001101100011111010110100111100001110011001211212221112211222111111221212222212112122211212211211122122112211122211111111111111111111111111", "positions_angstrom": [[7.219, 7.8, 11.704], [8.002, 7.991, 6.04], [7.133, 3.147, 7.411], [7.789, 6.586, 9.378], [0.658, 4.475, 9.526], [8.863, 3.274, 5.503], [6.727, 7.056, 5.653], [1.797, 2.548, 8.49], [9.216, 5.984, 11.829], [3.363, 7.248, 12.713], [1.593, 6.602, 10.712], [3.029, 1.208, 6.576], [10.44, 0.665, 12.625], [6.675, 9.308, 11.667], [0.213, 3.282, 14.424], [1.824, 7.267, 12.158], [7.755, 9.486, 5.378], [6.931, 1.698, 5.154], [4.622, 4.593, 11.299], [2.704, 9.898, 11.912], [6.109, 5.636, 7.786], [7.339, 0.576, 7.514], [6.477, 1.985, 12.514], [2.779, 5.827, 8.391], [5.842, 5.8, 6.199], [6.678, 1.872, 8.281], [9.803, 2.257, 7.958], [6.895, 0.259, 5.955], [4.726, 9.143, 9.53], [9.479, 3.948, 13.619], [8.467, 4.784, 12.662], [10.271, 7.116, 8.171], [10.006, 3.238, 6.64], [2.283, 0.925, 11.549], [5.274, 3.221, 10.727], [5.298, 10.439, 5.958], [5.561, 5.671, 10.515], [6.76, 2.75, 11.11], [10.113, 4.796, 7.086], [2.876, 5.554, 6.792], [8.895, 7.682, 8.829], [7.226, 1.927, 9.793], [7.911, 3.817, 11.462], [6.062, 9.786, 10.248], [8.835, 7.532, 11.678], [1.205, 2.788, 13.192], [8.03, 8.326, 7.624], [3.105, 4.564, 10.71], [1.516, 6.285, 6.207], [3.282, 9.859, 13.422], [0.955, 1.737, 11.982], [4.183, 9.732, 8.123], [7.886, 10.305, 12.132], [0.881, 2.665, 5.991], [4.234, 6.1, 6.068], [9.346, 8.29, 10.287], [1.434, 8.856, 11.975], [3.603, 9.326, 10.674], [2.028, 5.345, 9.786], [3.01, 3.944, 6.598], [10.464, 6.344, 6.747], [6.355, 4.455, 5.383], [4.367, 0.51, 7.161], [0.966, 4.311, 15.427], [0.189, 2.213, 10.627], [6.178, 6.383, 9.221], [2.219, 2.569, 6.91], [7.271, 3.165, 5.798], [0.384, 2.881, 9.183], [5.225, 7.685, 9.1], [9.401, 7.14, 5.741], [5.075, 1.674, 8.064], [7.311, 7.155, 20.194], [9.137, 10.076, 23.418], [3.755, 4.677, 20.053], [5.603, 9.649, 18.561], [5.637, 8.612, 22.025], [9.023, 5.688, 19.674], [2.137, 0.835, 21.838], [2.138, 3.36, 22.027], [7.388, 0.869, 23.794], [7.19, 3.5, 17.694], [2.008, 9.583, 18.17], [9.192, 4.14, 18.096], [7.386, 7.494, 22.315], [3.886, 6.12, 23.786], [5.443, 1.01, 15.026], [3.82, 8.586, 18.456], [2.138, 10.077, 23.42], [3.888, 8.928, 23.846], [9.135, 0.83, 21.835], [5.565, 5.817, 19.671], [7.418, 1.916, 20.032], [7.603, 1.571, 16.927], [0.238, 7.203, 16.297], [0.276, 2.026, 20.218], [9.216, 0.607, 19.681], [3.888, 0.87, 23.79], [2.138, 8.61, 22.027], [7.274, 4.71, 19.532], [5.638, 6.086, 21.833], [2.116, 5.856, 19.742], [3.887, 2.245, 22.319], [9.137, 3.355, 22.03], [5.638, 4.829, 23.415], [7.384, 3.68, 23.845], [3.886, 7.496, 22.316], [0.487, 3.194, 18.555], [7.386, 8.928, 23.842], [5.617, 5.334, 14.601], [4.226, 2.154, 20.233], [0.389, 3.677, 23.845], [3.657, 10.102, 19.922], [5.638, 10.078, 23.418], [9.139, 8.607, 22.027], [0.385, 6.118, 23.795], [7.367, 8.409, 18.441], [0.389, 4.719, 19.928], [9.141, 6.079, 21.834], [0.369, 8.339, 18.356], [2.132, 6.084, 21.836], [3.888, 3.679, 23.844], [2.259, 1.912, 18.564], [2.136, 5.717, 16.255], [0.387, 7.49, 22.32], [0.503, 7.265, 20.08], [5.749, 0.735, 19.807], [0.352, 9.915, 19.919], [0.388, 8.926, 23.846], [7.387, 6.121, 23.786], [9.037, 7.168, 18.323], [2.137, 4.828, 23.418], [7.386, 2.242, 22.32], [2.165, 4.417, 18.043], [9.369, 9.699, 17.79], [0.388, 2.242, 22.319], [5.637, 3.362, 22.024], [5.616, 7.191, 18.196], [7.164, 9.518, 16.581], [9.94, 1.537, 17.916], [5.64, 0.836, 21.838], [9.138, 4.827, 23.418], [0.385, 0.867, 23.79], [4.251, 9.414, 16.485], [5.641, 0.14, 16.679], [3.854, 5.206, 15.722], [6.752, 4.373, 16.068], [10.208, 9.702, 15.111], [5.228, 1.615, 17.956], [2.015, 0.388, 19.671], [9.174, 0.63, 16.323], [2.416, 7.715, 15.222], [3.81, 3.221, 18.806], [10.184, 2.013, 15.375], [8.131, 0.544, 14.556], [5.27, 4.176, 18.246], [7.617, 9.87, 19.82], [0.569, 7.955, 14.753], [0.916, 6.712, 13.399], [5.7, 9.579, 12.945], [9.429, 8.292, 13.029], [5.352, 7.307, 14.665], [3.812, 7.27, 20.13], [6.504, 0.632, 13.611], [9.311, 10.105, 13.379], [2.243, 7.029, 18.022], [7.325, 5.402, 13.563], [3.906, 8.243, 14.171], [4.733, 4.692, 12.895]]}, "structure_after_r2SCAN": {"cell_angstrom": [10.5, 10.5, 29.0], "elements": "O Si O O O O O O O O O O O Si Si Si O O Si Si O O O O Si Si O Si Si O Si O Si O O O O Si O Si Si O O O Si O O O O O Si O O O O O O O Si O Si O Si O O Si Si Si Si O O O O Hf O O O Hf O O O Hf O O Hf O O Hf Hf O O Hf O O O O Hf O O O O Hf Hf O Hf O Hf Hf O Hf O O O Hf O O Hf O O Hf O O O Hf Hf O Hf O O O O Hf Hf O O Hf O O O O O Hf O O Ta O O O O Ti Ta O Ti O O O O Ti O O O O O Ti Ti O O Ti O", "tags": "1001100011101111001100100000111001101100011111010110100111100001110011001211212221112211222111111221212222212112122211212211211122122112211122211111111111111111111111111", "positions_angstrom": [[7.196, 7.798, 11.649], [8.002, 7.991, 6.04], [7.133, 3.147, 7.411], [7.786, 6.59, 9.382], [0.626, 4.481, 9.501], [8.863, 3.274, 5.503], [6.727, 7.056, 5.653], [1.797, 2.548, 8.49], [9.225, 6.01, 11.762], [3.363, 7.235, 12.731], [1.617, 6.589, 10.697], [3.029, 1.208, 6.576], [10.434, 0.63, 12.531], [6.648, 9.298, 11.578], [0.095, 3.261, 14.269], [1.845, 7.207, 12.16], [7.755, 9.486, 5.378], [6.931, 1.698, 5.154], [4.586, 4.539, 11.189], [2.669, 9.858, 11.868], [6.109, 5.636, 7.786], [7.339, 0.576, 7.514], [6.511, 2.094, 12.416], [2.779, 5.827, 8.391], [5.842, 5.8, 6.199], [6.678, 1.872, 8.281], [9.803, 2.257, 7.958], [6.895, 0.259, 5.955], [4.682, 9.11, 9.507], [9.376, 3.912, 13.445], [8.4, 4.826, 12.533], [10.271, 7.116, 8.171], [10.006, 3.238, 6.64], [2.243, 0.874, 11.46], [5.262, 3.203, 10.558], [5.298, 10.439, 5.958], [5.516, 5.667, 10.482], [6.757, 2.806, 10.991], [10.113, 4.796, 7.086], [2.876, 5.554, 6.792], [8.895, 7.682, 8.829], [7.269, 1.896, 9.768], [7.849, 3.936, 11.282], [5.998, 9.796, 10.196], [8.81, 7.54, 11.616], [1.164, 2.78, 13.105], [8.03, 8.326, 7.624], [3.059, 4.49, 10.651], [1.516, 6.285, 6.207], [3.296, 9.897, 13.347], [0.942, 1.718, 11.901], [4.183, 9.732, 8.123], [7.858, 10.323, 11.951], [0.881, 2.665, 5.991], [4.234, 6.1, 6.068], [9.341, 8.329, 10.262], [1.408, 8.8, 12.035], [3.533, 9.236, 10.633], [2.005, 5.328, 9.757], [3.01, 3.944, 6.598], [10.464, 6.344, 6.747], [6.355, 4.455, 5.383], [4.367, 0.51, 7.161], [0.767, 4.258, 15.346], [0.153, 2.211, 10.583], [6.173, 6.384, 9.21], [2.219, 2.569, 6.91], [7.271, 3.165, 5.798], [0.371, 2.888, 9.152], [5.214, 7.672, 9.074], [9.401, 7.14, 5.741], [5.075, 1.674, 8.064], [7.075, 7.216, 19.873], [8.915, 10.151, 23.091], [3.531, 4.74, 19.801], [5.396, 9.708, 18.235], [5.414, 8.687, 21.697], [8.788, 5.708, 19.364], [1.915, 0.91, 21.511], [1.915, 3.435, 21.699], [7.165, 0.944, 23.466], [6.924, 3.445, 17.526], [1.784, 9.642, 17.832], [8.927, 4.118, 17.85], [7.164, 7.569, 21.987], [3.663, 6.195, 23.458], [5.293, 1.152, 14.798], [3.604, 8.644, 18.108], [1.915, 10.152, 23.092], [3.666, 9.003, 23.518], [8.913, 0.904, 21.508], [5.335, 5.897, 19.362], [7.191, 1.998, 19.689], [7.414, 1.513, 16.736], [0.04, 7.24, 16.064], [0.035, 2.127, 19.899], [9.001, 0.662, 19.391], [3.665, 0.945, 23.462], [1.915, 8.685, 21.7], [7.029, 4.756, 19.278], [5.415, 6.161, 21.506], [1.904, 5.922, 19.434], [3.664, 2.32, 21.991], [8.914, 3.43, 21.702], [5.415, 4.904, 23.087], [7.162, 3.754, 23.517], [3.663, 7.571, 21.989], [0.273, 3.269, 18.217], [7.164, 9.003, 23.514], [5.526, 5.344, 14.435], [3.992, 2.201, 19.916], [0.166, 3.752, 23.517], [3.45, 10.152, 19.567], [5.416, 10.153, 23.091], [8.916, 8.682, 21.699], [0.162, 6.193, 23.467], [7.164, 8.456, 18.143], [0.173, 4.798, 19.58], [8.918, 6.154, 21.506], [0.161, 8.384, 18.062], [1.909, 6.159, 21.508], [3.665, 3.754, 23.517], [2.041, 1.976, 18.258], [1.963, 5.759, 15.961], [0.164, 7.565, 21.992], [0.306, 7.339, 19.775], [5.531, 0.78, 19.496], [0.156, 9.989, 19.62], [0.165, 9.001, 23.518], [7.164, 6.196, 23.458], [8.823, 7.189, 18.03], [1.914, 4.903, 23.09], [7.164, 2.317, 21.992], [1.992, 4.489, 17.769], [9.123, 9.716, 17.575], [0.165, 2.317, 21.991], [5.414, 3.437, 21.696], [5.404, 7.252, 17.869], [6.976, 9.516, 16.259], [9.791, 1.55, 17.646], [5.417, 0.911, 21.51], [8.915, 4.902, 23.091], [0.162, 0.942, 23.462], [4.12, 9.459, 16.123], [5.522, 0.204, 16.403], [3.672, 5.25, 15.446], [6.546, 4.282, 15.862], [10.065, 9.739, 14.98], [5.094, 1.709, 17.667], [1.804, 0.453, 19.338], [9.026, 0.636, 16.106], [2.268, 7.823, 15.116], [3.574, 3.326, 18.531], [10.04, 1.986, 15.152], [8.004, 0.578, 14.358], [5.03, 4.268, 17.978], [7.379, 9.938, 19.528], [0.436, 8.0, 14.553], [0.905, 6.609, 13.367], [5.691, 9.587, 12.858], [9.402, 8.292, 12.973], [5.315, 7.324, 14.598], [3.607, 7.345, 19.802], [6.386, 0.704, 13.446], [9.218, 10.138, 13.229], [2.054, 7.08, 17.722], [7.264, 5.464, 13.432], [3.864, 8.304, 14.205], [4.692, 4.582, 12.782]]}, "run_times": ["melt and quench of 2 cells with the learned potential PET-MAD, 64 runs (169 atoms): 2,321 to 8,262 s each on 4 vCPUs (AMD EPYC, Intel Xeon).", "r²SCAN relaxation, 128 runs (169 atoms): 108 to 1,834 s each on 16 vCPUs (AMD EPYC, Intel Xeon).", "HSE06 single point, 4 runs (169 atoms): 456 to 996 s each on 16 vCPUs (AMD EPYC, Intel Xeon)."]}